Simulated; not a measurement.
{"formula": "V3WRu2", "space_group": "Cmmm", "property": "Mössbauer parameters", "of": {"nucleus": "99Ru"}, "method": {"name": "r²SCAN", "program": "dft", "known_error": "In our tests its isomer shifts missed 11 measured ones by 0.06 mm/s on average, of a range of 1.9."}, "notes": ["The parameters are for atoms at rest. Velocities are for the γ ray of 89.4 keV. The coupling is eQVzz, for the excited level's tabulated quadrupole moment Q of +231 mb (Stone, IAEA, INDC(NDS)-0833, 2021). A site's number counts its element's sites in the structure's order.", "The isomer shift is against Ru metal, from the density at the nucleus by a straight line that is fitted to the measured shifts of 11 sites. Four of those are complex ions, which we calculated in salts of our own choice. We haven't compared this nucleus's calculated couplings with measured ones.", "Spin–orbit coupling is left out, which can move the gradients at and beside W. In our tests it moved some heavy elements' by next to nothing, and Bi's in Bi₂Se₃ by over half."], "values": {"sites": {"Ru1": {"isomer_shift_mm_per_s": 0.14, "quadrupole_coupling_mm_per_s": 0.41, "Vzz_1e21_V_per_m2": 5.36, "asymmetry": 0.05, "Vzz_axis": "along c"}, "Ru2": {"isomer_shift_mm_per_s": 0.02, "quadrupole_coupling_mm_per_s": 0.13, "Vzz_1e21_V_per_m2": 1.62, "asymmetry": 0.59, "Vzz_axis": "along c"}, "Ru3": {"isomer_shift_mm_per_s": 0.08, "quadrupole_coupling_mm_per_s": -0.41, "Vzz_1e21_V_per_m2": -5.31, "asymmetry": 0.12, "Vzz_axis": "along c"}}, "mean_isomer_shift_mm_per_s": 0.08}, "structure": {"cell": {"a": 4.26, "b": 12.785, "c": 6.031}, "sites": [["V", "4k", 0, 0, 0.2488], ["V", "8n", 0, 0.3326, 0.2487], ["W", "4i", 0, 0.1656, 0], ["Ru", "2b", 0.5, 0, 0], ["Ru", "2c", 0.5, 0, 0.5], ["Ru", "4j", 0, 0.166, 0.5]], "relaxed_in": "r²SCAN", "starting_structure": "a calculated one from the Alexandria database"}, "ground_state": {"method": "r²SCAN", "program": "dft", "energy_above_hull_meV_per_atom": 22, "magnetic_order": "none"}, "notes_on_the_results": {"notes": ["By Löwdin's projections, Ru1's d orbitals hold 7.28 electrons, and dxy + dx²−y² − (dxz + dyz)/2 − dz² is 0.00, with z along the axis of Vzz; Ru2's d orbitals hold 7.37 electrons, and dxy + dx²−y² − (dxz + dyz)/2 − dz² is +0.03, with z along the axis of Vzz; Ru3's d orbitals hold 7.33 electrons, and dxy + dx²−y² − (dxz + dyz)/2 − dz² is 0.00, with z along the axis of Vzz. These counts move charge from anions to cations, so they compare only between sites with like neighbours, and to about 0.03 electron. A positive imbalance makes Vzz more positive, but uneven p orbitals, which aren't counted, often outweigh it."]}, "run_times": {"this_property": ["r²SCAN single point with electric field gradients (12 atoms, 1,152 k-points): 17 s on 16 vCPUs (AMD EPYC).", "r²SCAN single point with electric field gradients (12 atoms, 540 k-points): 46 s on 4 vCPUs (AMD EPYC).", "r²SCAN single point (12 atoms, 540 k-points): 50 s on 4 vCPUs (AMD EPYC).", "Together these used 11 vCPU-minutes."]}}